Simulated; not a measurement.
{"series": "dissociative adsorption, as the strain changes (reaction: B₂H₆(g) → BH₃* + BH₃(g); crystal: Ge; face: (001)-2×1; cover of the other sites: H; at the two atoms of one dimer (bare Ge and bare Ge))", "what_changes": "the strain", "about": "These values are gathered from the members' own records, and the series may have further members that aren't given here. A pair of members is compared in the methods that have both. The methods disagree on it if two put it in opposite orders, each by more than any stated margin, and it's otherwise too close to tell if one is within that margin. Signs are counted likewise. A percentage is null where the mean size is within the margin. Agreement between methods doesn't show that they're right.", "quantities": [{"quantity": "the largest rise on the whole way from the reactants to the products, any desorption included, in eV", "methods_and_checks": [{"for": ["strained by −3.0% in its plane", "strained by +1.5% in its plane"], "about": "Plane-wave PAW DFT on slabs in the DFT code, with no zero-point terms. A learned potential proposed the structures, r²SCAN+rVV10 converged them, and any other method is a single point on those. This sort of step missed our check against measurements. Against 3 measured activation energies of hydrides' and HCl's sticking on Si(001) and Ge(001), with zero-point terms added and the lowest of our mechanisms for each, r²SCAN+rVV10 was off by 0.33 eV on average (98% of their mean size), and too low in each. On the same structures the error was 0.26 eV (77%) in HSE06-D3(BJ), 0.21 eV (62%) in rev-vdW-DF2, 0.19 eV (57%) in RPBE. An apparent activation energy of sticking is only a rough measure of the saddle's energy from the gas. RPBE has no dispersion term, so can put a state that dispersion binds, as it does a large adsorbed molecule, far too high. The methods' agreement is therefore also counted without it."}, {"for": ["strained by −1.5% in its plane", "none"], "about": "Plane-wave PAW DFT on slabs in the DFT code, with no zero-point terms. A learned potential proposed the structures, r²SCAN+rVV10 converged them, and any other method is a single point on those. This sort of step missed our check against measurements. Against 3 measured activation energies of hydrides' and HCl's sticking on Si(001) and Ge(001), with zero-point terms added and the lowest of our mechanisms for each, r²SCAN+rVV10 was off by 0.33 eV on average (98% of their mean size), and too low in each. On the same structures the error was 0.26 eV (77%) in HSE06-D3(BJ), 0.21 eV (62%) in rev-vdW-DF2, 0.19 eV (57%) in RPBE. An apparent activation energy of sticking is only a rough measure of the saddle's energy from the gas. RPBE has no dispersion term, so can put a state that dispersion binds, as it does a large adsorbed molecule, far too high. The methods' agreement is therefore also counted without it. A value “on a cluster” is a hybrid's on the slab, corrected to the named method on a cluster that is cut from it, and so isn't independent of that hybrid's."}], "members": [{"member": "strained by −3.0% in its plane", "note": "Its value was withheld."}, {"member": "strained by −1.5% in its plane", "note": "Its own record lists a doubt.", "r²SCAN+rVV10": 0.89, "HSE06-D3(BJ)": 1.01, "rev-vdW-DF2": 1.08, "RPBE": 1.04, "ωB97M-V on a cluster": 0.89}, {"member": "none", "r²SCAN+rVV10": 0.9, "HSE06-D3(BJ)": 1.04, "rev-vdW-DF2": 1.1, "RPBE": 0.99, "ωB97M-V on a cluster": 0.93}, {"member": "strained by +1.5% in its plane", "note": "Its value was withheld."}], "agreement": {"margin": 0.03, "all methods but RPBE and ωB97M-V on a cluster": {"on_each_member's_sign": {"agree": 2, "disagree": 0}, "on_each_pair's_order": {"agree": 0, "disagree": 0, "too_close_to_tell": 1}}, "all methods": {"on_each_member's_sign": {"agree": 2, "disagree": 0}, "on_each_pair's_order": {"agree": 0, "disagree": 1}}, "HSE06-D3(BJ) against r²SCAN+rVV10": {"on_each_member's_sign": {"agree": 2, "disagree": 0}, "on_each_pair's_order": {"agree": 0, "disagree": 0, "too_close_to_tell": 1}, "mean_difference": 0.13, "mean_absolute_difference_as_percent_of_the_mean_size": 14.5, "mean_absolute_difference_in_changes_between_members_as_percent_of_their_mean_size": null}, "rev-vdW-DF2 against r²SCAN+rVV10": {"on_each_member's_sign": {"agree": 2, "disagree": 0}, "on_each_pair's_order": {"agree": 0, "disagree": 0, "too_close_to_tell": 1}, "mean_difference": 0.195, "mean_absolute_difference_as_percent_of_the_mean_size": 21.8, "mean_absolute_difference_in_changes_between_members_as_percent_of_their_mean_size": null}, "RPBE against r²SCAN+rVV10": {"on_each_member's_sign": {"agree": 2, "disagree": 0}, "on_each_pair's_order": {"agree": 0, "disagree": 0, "too_close_to_tell": 1}, "mean_difference": 0.12, "mean_absolute_difference_as_percent_of_the_mean_size": 13.4, "mean_absolute_difference_in_changes_between_members_as_percent_of_their_mean_size": null}, "ωB97M-V on a cluster against r²SCAN+rVV10": {"on_each_member's_sign": {"agree": 2, "disagree": 0}, "on_each_pair's_order": {"agree": 0, "disagree": 0, "too_close_to_tell": 1}, "mean_difference": 0.015, "mean_absolute_difference_as_percent_of_the_mean_size": 1.7, "mean_absolute_difference_in_changes_between_members_as_percent_of_their_mean_size": null}}}, {"quantity": "the adsorption energy, in eV", "methods_and_checks": [{"for": ["strained by −3.0% in its plane", "strained by +1.5% in its plane"], "about": "Plane-wave PAW DFT on slabs in the DFT code, with no zero-point terms. A learned potential proposed the structures, r²SCAN+rVV10 converged them, and any other method is a single point on those. This sort of step missed our check against measurements. Against 3 measured activation energies of hydrides' and HCl's sticking on Si(001) and Ge(001), with zero-point terms added and the lowest of our mechanisms for each, r²SCAN+rVV10 was off by 0.33 eV on average (98% of their mean size), and too low in each. On the same structures the error was 0.26 eV (77%) in HSE06-D3(BJ), 0.21 eV (62%) in rev-vdW-DF2, 0.19 eV (57%) in RPBE. An apparent activation energy of sticking is only a rough measure of the saddle's energy from the gas. RPBE has no dispersion term, so can put a state that dispersion binds, as it does a large adsorbed molecule, far too high. The methods' agreement is therefore also counted without it."}, {"for": ["strained by −1.5% in its plane", "none"], "about": "Plane-wave PAW DFT on slabs in the DFT code, with no zero-point terms. A learned potential proposed the structures, r²SCAN+rVV10 converged them, and any other method is a single point on those. This sort of step missed our check against measurements. Against 3 measured activation energies of hydrides' and HCl's sticking on Si(001) and Ge(001), with zero-point terms added and the lowest of our mechanisms for each, r²SCAN+rVV10 was off by 0.33 eV on average (98% of their mean size), and too low in each. On the same structures the error was 0.26 eV (77%) in HSE06-D3(BJ), 0.21 eV (62%) in rev-vdW-DF2, 0.19 eV (57%) in RPBE. An apparent activation energy of sticking is only a rough measure of the saddle's energy from the gas. RPBE has no dispersion term, so can put a state that dispersion binds, as it does a large adsorbed molecule, far too high. The methods' agreement is therefore also counted without it. A value “on a cluster” is a hybrid's on the slab, corrected to the named method on a cluster that is cut from it, and so isn't independent of that hybrid's."}], "members": [{"member": "strained by −3.0% in its plane", "note": "Its own record lists a doubt.", "r²SCAN+rVV10": -0.31, "HSE06-D3(BJ)": -0.41, "rev-vdW-DF2": -0.28, "RPBE": 0.21}, {"member": "strained by −1.5% in its plane", "note": "Its own record lists a doubt.", "r²SCAN+rVV10": -0.28, "HSE06-D3(BJ)": -0.36, "rev-vdW-DF2": -0.25, "RPBE": 0.1, "ωB97M-V on a cluster": -0.34}, {"member": "none", "r²SCAN+rVV10": -0.31, "HSE06-D3(BJ)": -0.41, "rev-vdW-DF2": -0.3, "RPBE": 0.19, "ωB97M-V on a cluster": -0.4}, {"member": "strained by +1.5% in its plane", "note": "Its own record lists a doubt.", "r²SCAN+rVV10": -0.29, "HSE06-D3(BJ)": -0.38, "rev-vdW-DF2": -0.28, "RPBE": 0.14}], "agreement": {"margin": 0.03, "all methods but RPBE and ωB97M-V on a cluster": {"on_each_member's_sign": {"agree": 4, "disagree": 0}, "on_each_pair's_order": {"agree": 0, "disagree": 0, "too_close_to_tell": 6}}, "all methods": {"on_each_member's_sign": {"agree": 0, "disagree": 4}, "on_each_pair's_order": {"agree": 0, "disagree": 2, "too_close_to_tell": 4}}, "HSE06-D3(BJ) against r²SCAN+rVV10": {"on_each_member's_sign": {"agree": 4, "disagree": 0}, "on_each_pair's_order": {"agree": 0, "disagree": 0, "too_close_to_tell": 6}, "mean_difference": -0.0925, "mean_absolute_difference_as_percent_of_the_mean_size": 31.1, "mean_absolute_difference_in_changes_between_members_as_percent_of_their_mean_size": null}, "rev-vdW-DF2 against r²SCAN+rVV10": {"on_each_member's_sign": {"agree": 4, "disagree": 0}, "on_each_pair's_order": {"agree": 0, "disagree": 0, "too_close_to_tell": 6}, "mean_difference": 0.02, "mean_absolute_difference_as_percent_of_the_mean_size": 6.7, "mean_absolute_difference_in_changes_between_members_as_percent_of_their_mean_size": null}, "RPBE against r²SCAN+rVV10": {"on_each_member's_sign": {"agree": 0, "disagree": 4}, "on_each_pair's_order": {"agree": 0, "disagree": 0, "too_close_to_tell": 6}, "mean_difference": 0.458, "mean_absolute_difference_as_percent_of_the_mean_size": 153.8, "mean_absolute_difference_in_changes_between_members_as_percent_of_their_mean_size": null}, "ωB97M-V on a cluster against r²SCAN+rVV10": {"on_each_member's_sign": {"agree": 2, "disagree": 0}, "on_each_pair's_order": {"agree": 0, "disagree": 0, "too_close_to_tell": 1}, "mean_difference": -0.075, "mean_absolute_difference_as_percent_of_the_mean_size": 25.4, "mean_absolute_difference_in_changes_between_members_as_percent_of_their_mean_size": null}}}, {"quantity": "the reaction energy, in eV", "methods_and_checks": [{"for": ["strained by −3.0% in its plane", "strained by +1.5% in its plane"], "about": "Plane-wave PAW DFT on slabs in the DFT code, with no zero-point terms. A learned potential proposed the structures, r²SCAN+rVV10 converged them, and any other method is a single point on those. This sort of step missed our check against measurements. Against 3 measured activation energies of hydrides' and HCl's sticking on Si(001) and Ge(001), with zero-point terms added and the lowest of our mechanisms for each, r²SCAN+rVV10 was off by 0.33 eV on average (98% of their mean size), and too low in each. On the same structures the error was 0.26 eV (77%) in HSE06-D3(BJ), 0.21 eV (62%) in rev-vdW-DF2, 0.19 eV (57%) in RPBE. An apparent activation energy of sticking is only a rough measure of the saddle's energy from the gas. RPBE has no dispersion term, so can put a state that dispersion binds, as it does a large adsorbed molecule, far too high. The methods' agreement is therefore also counted without it."}, {"for": ["strained by −1.5% in its plane", "none"], "about": "Plane-wave PAW DFT on slabs in the DFT code, with no zero-point terms. A learned potential proposed the structures, r²SCAN+rVV10 converged them, and any other method is a single point on those. This sort of step missed our check against measurements. Against 3 measured activation energies of hydrides' and HCl's sticking on Si(001) and Ge(001), with zero-point terms added and the lowest of our mechanisms for each, r²SCAN+rVV10 was off by 0.33 eV on average (98% of their mean size), and too low in each. On the same structures the error was 0.26 eV (77%) in HSE06-D3(BJ), 0.21 eV (62%) in rev-vdW-DF2, 0.19 eV (57%) in RPBE. An apparent activation energy of sticking is only a rough measure of the saddle's energy from the gas. RPBE has no dispersion term, so can put a state that dispersion binds, as it does a large adsorbed molecule, far too high. The methods' agreement is therefore also counted without it. A value “on a cluster” is a hybrid's on the slab, corrected to the named method on a cluster that is cut from it, and so isn't independent of that hybrid's."}], "members": [{"member": "strained by −3.0% in its plane", "note": "Its own record lists a doubt.", "r²SCAN+rVV10": 0.64, "HSE06-D3(BJ)": 0.67, "rev-vdW-DF2": 0.86, "RPBE": 1.07}, {"member": "strained by −1.5% in its plane", "note": "Its own record lists a doubt.", "r²SCAN+rVV10": 0.61, "HSE06-D3(BJ)": 0.65, "rev-vdW-DF2": 0.84, "RPBE": 1.04, "ωB97M-V on a cluster": 0.56}, {"member": "none", "r²SCAN+rVV10": 0.58, "HSE06-D3(BJ)": 0.63, "rev-vdW-DF2": 0.8, "RPBE": 0.99, "ωB97M-V on a cluster": 0.53}, {"member": "strained by +1.5% in its plane", "note": "Its own record lists a doubt.", "r²SCAN+rVV10": 0.56, "HSE06-D3(BJ)": 0.6, "rev-vdW-DF2": 0.79, "RPBE": 0.98}], "agreement": {"margin": 0.03, "all methods but RPBE and ωB97M-V on a cluster": {"on_each_member's_sign": {"agree": 4, "disagree": 0}, "on_each_pair's_order": {"agree": 3, "disagree": 0, "too_close_to_tell": 3}}, "all methods": {"on_each_member's_sign": {"agree": 4, "disagree": 0}, "on_each_pair's_order": {"agree": 3, "disagree": 0, "too_close_to_tell": 3}}, "HSE06-D3(BJ) against r²SCAN+rVV10": {"on_each_member's_sign": {"agree": 4, "disagree": 0}, "on_each_pair's_order": {"agree": 3, "disagree": 0, "too_close_to_tell": 3}, "mean_difference": 0.04, "mean_absolute_difference_as_percent_of_the_mean_size": 6.7, "mean_absolute_difference_in_changes_between_members_as_percent_of_their_mean_size": 22.2}, "rev-vdW-DF2 against r²SCAN+rVV10": {"on_each_member's_sign": {"agree": 4, "disagree": 0}, "on_each_pair's_order": {"agree": 3, "disagree": 0, "too_close_to_tell": 3}, "mean_difference": 0.225, "mean_absolute_difference_as_percent_of_the_mean_size": 37.7, "mean_absolute_difference_in_changes_between_members_as_percent_of_their_mean_size": 14.8}, "RPBE against r²SCAN+rVV10": {"on_each_member's_sign": {"agree": 4, "disagree": 0}, "on_each_pair's_order": {"agree": 3, "disagree": 0, "too_close_to_tell": 3}, "mean_difference": 0.422, "mean_absolute_difference_as_percent_of_the_mean_size": 70.7, "mean_absolute_difference_in_changes_between_members_as_percent_of_their_mean_size": 25.9}, "ωB97M-V on a cluster against r²SCAN+rVV10": {"on_each_member's_sign": {"agree": 2, "disagree": 0}, "on_each_pair's_order": {"agree": 0, "disagree": 0, "too_close_to_tell": 1}, "mean_difference": -0.05, "mean_absolute_difference_as_percent_of_the_mean_size": 8.4, "mean_absolute_difference_in_changes_between_members_as_percent_of_their_mean_size": 0.0}}}]}